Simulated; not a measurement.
{"formula": "Rb2KPaO4", "space_group": "P2/m", "property": "spin–orbit splittings at the band edges", "method": {"name": "r²SCAN with spin–orbit coupling", "program": "dft", "known_error": "In our tests on 11 semiconductors with no atom heavier than tellurium, r²SCAN's split-off energies were typically 5% under the measured ones (in Carrier and Wei, arXiv:cond-mat/0403409), while its gaps are usually too narrow, and its spin splittings have had only one test against measurement (Sakano et al., arXiv:1205.3005)."}, "notes": ["The bands, and so the gap, were made self-consistent with spin–orbit coupling, with no atom moved.", "The crystal has an inversion, which with time reversal keeps every level twofold, so no band's spins are split.", "Coordinates of k are in the reciprocal axes of the conventional cell.", "The remaining notes are on the crystal's structure and ground state.", "Few compounds of Pa have been made, so a missing competing phase is likelier than usual.", "Where empty 5f levels set the gap, that in r²SCAN can be far narrower than a hybrid functional's, and we haven't tested it against measurement.", "With spin–orbit coupling a gap in r²SCAN is usually too narrow, so it needn't be nearer the real one than the gap without."], "structure": {"cell": {"a": 6.612, "b": 3.653, "c": 6.871, "beta": 110.66}, "sites": [["Rb", "1a", 0, 0, 0], ["Rb", "1e", 0.5, 0.5, 0], ["K", "1f", 0, 0.5, 0.5], ["Pa", "1g", 0.5, 0, 0.5], ["O", "2m", 0.3101, 0, 0.6774], ["O", "2n", 0.3074, 0.5, 0.3131]], "relaxed_in": "r²SCAN", "starting_structure": "a calculated one from the Alexandria database"}, "values": {"r²SCAN_gap_without_the_coupling_eV": 3.35, "r²SCAN_gap_with_the_coupling_eV": 3.22, "valence_top_at": "Γ", "conduction_bottom_at": "zone-boundary point k = (0, 0, 0.5)", "valence_spin_splitting_meV": 0, "valence_spin_splitting_coefficient_α_eV_Å": 0, "conduction_spin_splitting_meV": 0, "conduction_spin_splitting_coefficient_α_eV_Å": 0}, "ground_state": {"method": "r²SCAN", "program": "dft", "energy_above_hull_meV_per_atom": 23, "magnetic_order": "none"}, "notes_on_the_results": {"notes": ["Without the coupling, neither edge is a threefold level that lies clear of the other bands, so no split-off energy is given."]}, "run_times": {"this_property": ["r²SCAN+SOC single point with band energies (8 atoms, 60 k-points, with a search for the band edges over many further k-points): 5 s on 16 vCPUs (AMD EPYC)."]}}